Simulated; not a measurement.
{"stack_from_the_bottom_up": "Cu(111) | about 15 O atoms per nm² | Ru(0001)", "subject": "The electrical resistance and the adhesion of a join that holds foreign atoms, such as an etch, a precursor or the air leaves, as at the floor of a via in a chip's wiring.", "series": ["Cu(111) | about 15 O atoms per nm² | another conductor (what changes is that conductor, and with it the match of the lattices)", "Ru(0001) | about 15 O atoms per nm² | another conductor (what changes is that conductor, and with it the match of the lattices)", "O between Cu(111) and Ru(0001) (what changes is its amount)"], "method": {"structure": "Plane-wave PAW r²SCAN in our DFT code, at 0 K, with a smooth cutoff centred on 540 eV and no spin–orbit coupling. The slab has 136 atoms and 74 Å², with vacuum beyond it and a dipole correction. Its crystals share one plane lattice, at which each bulk was relaxed along the normal. Each lead's outer planes keep that bulk's spacing, and the upper ones move as one block. The rest was relaxed with 12 k-points in the plane and 0.2 eV of Gaussian smearing, without spin.", "search": "The learned potentials PET-MAD-XS and PET-MAD proposed forms, in 1,035 relaxations and short anneals. Those varied each crystal's translation and twin, the foreign atoms' places, and the number of each lead's atoms at its face (by whole formula units), which come from or go to its bulk. 2 of 4 independent searches ended within 0.01 J/m² of PET-MAD's lowest. r²SCAN relaxed 12 forms, and the lowest that kept both leads' crystals whole is given, whose start PET-MAD had put 0.03 J/m² over its own. The faces, their orientation and the repeat were chosen, and the foreign atoms were kept at the join and from forming a gas's molecules, so their loss wasn't tried.", "resistance": "Landauer transmission at zero bias between two semi-infinite perfect crystals, from plane-wave PAW DFT in our DFT code, in r²SCAN, PBEsol and LAK (the meta-GGA of Lebeda, Aschebrock and Kümmel), all on one structure. The junction's potential comes from a slab of 273 atoms, with about 15 Å or more of each crystal, k-points that span 38 Å or more, a Gaussian smearing of 0.1 eV and no search for lower electronic states. Each crystal's potential comes from a bulk run of its own. The plane waves fade out smoothly around 540 eV in r²SCAN, 510 eV in PBEsol and 570 eV in LAK. The conductance per area, G, is averaged over the electrons' energies at 300 K, with the atoms at rest, and is summed over 74 inequivalent k-points in r²SCAN, on a fixed mesh of 12×12. With G₁ and G₂ the perfect crystals' ballistic conductances, the specific resistance is 1/G − (1/G₁ + 1/G₂)/2, a formula that takes the arriving electrons' directions to be randomised. 1 fΩ m² is 10⁻¹⁵ Ω m².", "adhesion": "The work of separation is the least that was found for a cut at the join, with the foreign atoms free to take any place on either face, so a fast crack may need more. The leads' atoms only relax after each such move, though that can rebuild a face. None comes from or goes to the bulk on parting, so the faces keep any vacancies of the join. The potentials relaxed 884 partings, and r²SCAN their best 4. Those came from two independent searches, whose works differed by 0.04 J/m² (4.8%). They tried other places for the foreign atoms only in cuts that ran among them or within about a plane of the nearest, though then from any depth, and only relaxed the other cuts. Each half keeps the stack's plane lattice, and was shaken and relaxed by r²SCAN, with no other search for reconstructions. The energies are single points with 24 k-points and 0.15 eV of smearing, extrapolated to none, each with a search for lower electronic states, which tries other magnetic orders in r²SCAN only. PBEsol and RPBE use r²SCAN's structures, scaled evenly to their own mean volume of the two leads."}, "checks_and_errors": {"resistance": "This method missed its lab check. On sharp joins of 27 pairs of elemental metals, the main method differed from the resistances measured in cold, mostly sputtered multilayers by a factor of 1.8 on average, with 16 too high, and several off by over threefold. A magnet counted by a quarter of the sum of its two spins' resistances. Without the 4 pairs that mix most in those samples the mean factor was 1.6. Where two pairs' measurements differ by over 75%, it ordered them rightly 83% of the time. Through a layer of h-BN it was many orders of magnitude under the one measurement, whose transferred sheet may not have been in clean contact. We found no usable measurement for a conducting liner, a residue or a compound's join. As a second code, SIESTA with TBtrans repeated 88 of our smaller junctions in PBEsol, on the same structures and by the same formula. Of those, 53 had a liner or residue, and 81 were drawn at random. It gave no result on 2 more. It hadn't finished 2 more. Our DFT code's whole resistance differed from SIESTA's by a median 1.9%, and by at most 17%.", "adhesion": "Works of adhesion missed our lab check, on 12 similar pairs, nearly all with Cu. Clean cells at 0 K differed from the measurements, most of which were made hot, by 99% of their size on average (10 too high).", "our_tests_of_these_stacks": "In 12 stacks, longer leads with refined k-points moved the resistance by under 4%, but by 9% through graphene. In eight, denser k-points moved the work by under 1%. The structure is far less sure. Nearly tied forms have differed twofold in resistance. In ten such joins a repeat of 1.6 to 2 times the area, with nearly the same amount, changed the resistance by a median 11% and by up to 33%. It changed the work by a median 11% and by up to 43%, except that the weakest join's doubled. Those changes include any misses of the searches. In 12 drawn at random, a search of twice the effort from another seed ended over 0.01 J/m² lower twice and higher twice, by up to 0.09 J/m² (about 4% of a typical work). ", "limits": "A join with foreign atoms is in the lowest form that was found with the conductors' faces free to rearrange, and not as a process would leave it. Leads of one conductor are aligned or twinned, so their clean join has no ordinary grain boundary and little or no resistance, whereas two conductors' has its own. The repeat is too small for wide islands. Semilocal functionals can make an oxide or a halide conduct too well."}, "layers_in_r²SCAN": {"lower Cu": {"crystal": "fcc", "surface_cells": 13, "principal_strains_in_the_plane_percent": [1.4, 1.4], "strain_along_the_normal_percent": -1.0}, "O": {"atoms": {"O": 11}, "atoms_per_nm2": 14.9, "range_of_their_heights_A": 0.95}, "upper Ru": {"crystal": "hcp", "surface_cells": 12, "principal_strains_in_the_plane_percent": [-1.3, -1.3], "strain_along_the_normal_percent": 0.7, "least_angle_between_its_closest_rows_and_those_of_the_crystal_below_deg": 16}, "atoms_added_to_the_lower_and_the_upper_lead's_perfect_face": [0, 0]}, "resistance": {"by_method": {"r²SCAN": {"specific_resistance_fOhm_m2": 3.38, "conductance_per_fOhm_m2": 0.2427, "perfect_crystal's_ballistic_conductance_per_fOhm_m2": {"lower Cu": 1.11, "upper Ru": 1.73}, "percent_of_channels_reflected": {"lower Cu": 78.1, "upper Ru": 86.0}, "percent_that_must_reflect_for_want_of_a_channel_at_the_same_wavevector_of_this_cell": {"lower Cu": 0.0, "upper Ru": 36.0}, "change_in_the_resistance_on_every_other_k_point_percent": -2.7}, "PBEsol": {"specific_resistance_fOhm_m2": 2.91, "conductance_per_fOhm_m2": 0.2736, "perfect_crystal's_ballistic_conductance_per_fOhm_m2": {"lower Cu": 1.11, "upper Ru": 1.72}, "percent_of_channels_reflected": {"lower Cu": 75.3, "upper Ru": 84.1}, "percent_that_must_reflect_for_want_of_a_channel_at_the_same_wavevector_of_this_cell": {"lower Cu": 0.0, "upper Ru": 35.0}, "change_in_the_resistance_on_every_other_k_point_percent": -2.5}, "LAK": {"specific_resistance_fOhm_m2": 3.77, "conductance_per_fOhm_m2": 0.2216, "perfect_crystal's_ballistic_conductance_per_fOhm_m2": {"lower Cu": 1.11, "upper Ru": 1.74}, "percent_of_channels_reflected": {"lower Cu": 80.1, "upper Ru": 87.2}, "percent_that_must_reflect_for_want_of_a_channel_at_the_same_wavevector_of_this_cell": {"lower Cu": 0.0, "upper Ru": 36.0}, "change_in_the_resistance_on_every_other_k_point_percent": -2.3}}, "range_across_methods_as_percent_of_their_mean": 25.7, "what_it_adds_to_a_via_of_10_by_10_nm_in_r²SCAN_ohm": 33.8}, "adhesion": {"the weakest cut": {"work_of_separation_J_m2": {"r²SCAN": 0.93, "PBEsol": 0.8, "RPBE": 0.1}, "O_atoms_on_each_half": {"lower": 4, "upper": 7}, "outer_layers_of_each_relaxed_half_ending_at_its_face": {"lower": "13 Cu / 13 Cu / 4 O", "upper": "12 Ru / 12 Ru / 7 O"}, "work_functions_of_the_parted_faces_in_r²SCAN_eV": {"lower half": 6.06, "upper half": 6.19}}}, "other_low_forms": [{"r²SCAN_energy_over_the_given_form_J_m2": 0.029, "atoms_added_to_the_lower_and_the_upper_lead's_perfect_face": [0, -1], "r²SCAN_specific_resistance_fOhm_m2": 1.98}, {"r²SCAN_energy_over_the_given_form_J_m2": 0.03, "atoms_added_to_the_lower_and_the_upper_lead's_perfect_face": [0, -1], "r²SCAN_specific_resistance_fOhm_m2": 2.16}], "with_copper_for_comparison": {"Cu(111) | about 15 O atoms per nm² | Cu(111)": {"specific_resistance_fOhm_m2": {"r²SCAN": 2.24, "PBEsol": 2.09, "LAK": 2.35}, "work_of_separation_J_m2": {"r²SCAN": 0.81, "PBEsol": 0.86}, "notes": ["On parting, 12 Cu of the leads moved by over 1 Å (up to 3.9), and the work includes whatever that rebuilding gains."]}}, "bonds_and_charges_in_r²SCAN": {"O": {"its_atoms": {"O": {"atoms": 11, "mean_bader_charge_e": -0.96}}, "their_neighbours": {"O-O": {"shortest_A": 2.43}, "O-Cu": {"shortest_A": 1.9, "within_2.38_A": {"for_each_atom": 1.5, "mean_A": 2.06}}, "O-Ru": {"shortest_A": 1.97, "within_2.53_A": {"for_each_atom": 2.5, "mean_A": 2.02}}}, "the_leads'_atoms_that_it_touches_beyond_that_range": {"Cu": {"atoms": 13, "mean_bader_charge_e": 0.28}, "Ru": {"atoms": 12, "mean_bader_charge_e": 0.54}}}, "the leads' deeper relaxed planes": {"lower Cu": {"Cu": {"atoms": 26, "mean_bader_charge_e": 0.01}}, "upper Ru": {"Ru": {"atoms": 24, "mean_bader_charge_e": 0.01}}}, "net_bader_charge_e_per_nm2": {"O": -14.3}}, "notes": ["From the bottom up, the repeat's layers of atoms around the O are 13 Cu / 13 Cu / 3 O / 8 O / 12 Ru / 12 Ru, with 2.0, 1.2, 0.9, 1.3 and 2.2 Å between their mean heights. One plane there is crossed by no bond of under 3.04 Å between the leads' atoms.", "A small or negative work, as in RPBE, is unsure, since these methods have no long-range dispersion and only r²SCAN relaxed the gap."], "structure": {"about": "The relaxed slab. Its first 26 atoms and its next 24 are perfect crystal, which the lower and the upper lead continue.", "cell_A": [[9.2423, 0.0, 0.0], [-4.6212, 8.0041, 0.0], [0.0, 0.0, 34.0]], "atoms_A": [["Cu", 4.977, 4.105, 8.544], ["Cu", 4.266, 6.567, 8.544], ["Cu", 8.176, 1.026, 8.544], ["Cu", -1.777, 3.489, 8.544], ["Cu", -2.488, 5.952, 8.544], ["Cu", 1.422, 0.41, 8.544], ["Cu", 0.711, 2.873, 8.544], ["Cu", 0.0, 5.336, 8.544], ["Cu", -0.711, 7.799, 8.544], ["Cu", 3.199, 2.258, 8.544], ["Cu", 2.488, 4.72, 8.544], ["Cu", 1.777, 7.183, 8.544], ["Cu", 5.688, 1.642, 8.544], ["Cu", 3.91, 5.131, 6.5], ["Cu", 3.199, 7.594, 6.5], ["Cu", 7.11, 2.052, 6.5], ["Cu", 6.399, 4.515, 6.5], ["Cu", -3.555, 6.978, 6.5], ["Cu", 0.355, 1.437, 6.5], ["Cu", -0.355, 3.899, 6.5], ["Cu", -1.066, 6.362, 6.5], ["Cu", 2.844, 0.821, 6.5], ["Cu", 2.133, 3.284, 6.5], ["Cu", 1.422, 5.747, 6.5], ["Cu", 5.332, 0.205, 6.5], ["Cu", 4.621, 2.668, 6.5], ["Ru", -0.246, 6.156, 24.437], ["Ru", 2.065, 4.822, 24.437], ["Ru", 4.375, 3.488, 24.437], ["Ru", 6.686, 2.154, 24.437], ["Ru", -0.246, 0.82, 24.437], ["Ru", -2.556, 7.49, 24.437], ["Ru", -2.556, 4.822, 24.437], ["Ru", -0.246, 3.488, 24.437], ["Ru", 2.065, 2.154, 24.437], ["Ru", 4.375, 0.82, 24.437], ["Ru", 2.065, 7.49, 24.437], ["Ru", 4.375, 6.156, 24.437], ["Ru", 1.295, 6.156, 26.584], ["Ru", 3.605, 4.822, 26.584], ["Ru", 5.916, 3.488, 26.584], ["Ru", -1.016, 2.154, 26.584], ["Ru", 1.295, 0.82, 26.584], ["Ru", -1.016, 7.49, 26.584], ["Ru", -1.016, 4.822, 26.584], ["Ru", 1.295, 3.488, 26.584], ["Ru", 3.605, 2.154, 26.584], ["Ru", 5.916, 0.82, 26.584], ["Ru", 3.605, 7.49, 26.584], ["Ru", -3.327, 6.156, 26.584], ["Cu", 8.245, 1.001, 14.759], ["Cu", -1.785, 3.485, 14.632], ["Cu", -2.403, 5.961, 14.568], ["Cu", 1.457, 0.352, 14.619], ["Cu", 0.668, 2.783, 14.57], ["Cu", -0.026, 5.409, 14.757], ["Cu", -0.692, 7.859, 14.617], ["Cu", 3.122, 2.243, 14.621], ["Cu", 2.478, 4.723, 14.664], ["Cu", 1.777, 7.18, 14.665], ["Cu", 5.623, 1.711, 14.57], ["Cu", 4.912, 4.046, 14.758], ["Cu", 4.254, 6.557, 14.666], ["Cu", 7.133, 2.047, 12.628], ["Cu", 6.374, 4.485, 12.627], ["Cu", -3.571, 6.958, 12.59], ["Cu", 0.337, 1.405, 12.642], ["Cu", -0.376, 3.924, 12.627], ["Cu", -1.043, 6.363, 12.641], ["Cu", 2.836, 0.817, 12.6], ["Cu", 2.116, 3.295, 12.591], ["Cu", 1.413, 5.762, 12.651], ["Cu", 5.344, 0.202, 12.59], ["Cu", 4.595, 2.688, 12.643], ["Cu", 3.887, 5.116, 12.652], ["Cu", 3.21, 7.583, 12.652], ["Cu", 6.037, 3.065, 10.582], ["Cu", 5.319, 5.524, 10.584], ["Cu", -0.007, -0.003, 10.575], ["Cu", -0.707, 2.462, 10.582], ["Cu", -1.435, 4.927, 10.582], ["Cu", -2.134, 7.381, 10.579], ["Cu", 1.767, 1.842, 10.579], ["Cu", 1.055, 4.319, 10.584], ["Cu", 0.351, 6.766, 10.575], ["Cu", 4.262, 1.232, 10.579], ["Cu", 3.552, 3.691, 10.575], ["Cu", 2.839, 6.153, 10.585], ["Cu", 6.765, 0.611, 10.584], ["Ru", 1.378, 6.141, 18.024], ["Ru", 3.58, 4.898, 18.026], ["Ru", 6.001, 3.505, 18.034], ["Ru", -1.068, 2.217, 18.036], ["Ru", 1.292, 0.842, 18.024], ["Ru", -1.029, 7.473, 18.024], ["Ru", -1.039, 4.743, 18.036], ["Ru", 1.274, 3.55, 17.836], ["Ru", 3.631, 2.149, 18.025], ["Ru", 5.983, 0.807, 17.837], ["Ru", 3.555, 7.427, 18.026], ["Ru", -3.368, 6.105, 17.835], ["Ru", -0.25, 6.169, 20.162], ["Ru", 2.051, 4.804, 20.115], ["Ru", 4.368, 3.477, 20.163], ["Ru", 6.676, 2.133, 20.122], ["Ru", -0.231, 0.818, 20.16], ["Ru", -2.563, 7.491, 20.159], ["Ru", -2.569, 4.842, 20.123], ["Ru", -0.222, 3.489, 20.124], ["Ru", 2.068, 2.158, 20.159], ["Ru", 4.376, 0.815, 20.16], ["Ru", 2.057, 7.51, 20.114], ["Ru", 4.397, 6.153, 20.116], ["Ru", 1.305, 6.151, 22.288], ["Ru", 3.611, 4.829, 22.288], ["Ru", 5.925, 3.493, 22.289], ["Ru", -1.017, 2.155, 22.289], ["Ru", 1.296, 0.822, 22.318], ["Ru", -1.012, 7.486, 22.317], ["Ru", -1.009, 4.816, 22.289], ["Ru", 1.302, 3.486, 22.324], ["Ru", 3.613, 2.155, 22.317], ["Ru", 5.919, 0.819, 22.323], ["Ru", 3.604, 7.488, 22.288], ["Ru", -3.321, 6.159, 22.324], ["O", -0.231, 6.094, 16.8], ["O", 2.839, 6.155, 16.54], ["O", -1.784, 3.488, 16.569], ["O", 1.045, 4.132, 15.853], ["O", 2.119, 2.142, 16.742], ["O", -0.304, 0.839, 16.803], ["O", -2.571, 7.54, 16.741], ["O", 4.423, 3.53, 16.8], ["O", 4.342, 0.781, 16.743], ["O", 5.486, 5.613, 15.852], ["O", 6.602, 0.713, 15.855]]}, "run_times": ["r²SCAN relaxation of a bulk crystal, in our DFT code, 2 runs (1 to 2 atoms): 5 to 13 s each on 8 vCPUs (AMD EPYC).", "r²SCAN relaxation of the bulk crystals on their common plane lattice, in our DFT code (1 atoms): 12 s on 16 vCPUs (AMD EPYC).", "search for the stack's forms with the learned potentials PET-MAD-XS and PET-MAD, 4 runs (133 to 135 atoms): 2,339 to 4,210 s each on 16 vCPUs (AMD EPYC, Intel Xeon).", "r²SCAN relaxation of the stack, in our DFT code, 12 runs (133 to 136 atoms): 30 to 46 s each on one H200.", "r²SCAN single point of a strained bulk crystal, in our DFT code, 2 runs (1 to 2 atoms): 26 to 30 s each on 16 vCPUs (AMD EPYC).", "r²SCAN single point, in our DFT code, 5 runs (67 to 136 atoms): 33 to 99 s each on one H200.", "search for the weakest cut with the learned potentials PET-MAD-XS and PET-MAD, 2 runs (136 atoms): 313 to 590 s each on 16 vCPUs (AMD EPYC).", "r²SCAN relaxation of one of the parted halves, in our DFT code, 8 runs (67 to 69 atoms): 12 to 16 s each on one H200.", "PBEsol relaxation of a bulk crystal, in our DFT code (1 atoms): 4 s on 8 vCPUs (AMD EPYC).", "PBEsol relaxation of a bulk crystal, in our DFT code (2 atoms): 8 s on 16 vCPUs (AMD EPYC).", "PBEsol single point, in our DFT code, 3 runs (67 to 136 atoms): 20 to 46 s each on one H200.", "RPBE relaxation of a bulk crystal, in our DFT code (1 atoms): 5 s on 8 vCPUs (AMD EPYC).", "RPBE relaxation of a bulk crystal, in our DFT code (2 atoms): 6 s on 16 vCPUs (AMD EPYC).", "RPBE single point, in our DFT code, 3 runs (67 to 136 atoms): 23 to 47 s each on one H200.", "r²SCAN transmission in our DFT code, 3 runs (272 to 273 atoms): 189 to 192 s each on one H200.", "PBEsol transmission in our DFT code (273 atoms): 154 s on one H200.", "LAK transmission in our DFT code (273 atoms): 181 s on one H200."]}